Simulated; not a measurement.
{"formula": "MnTiO3", "space_group": "R-3", "property": "the optical frequencies, with the atoms that move in each", "method": {"name": "lattice dynamics at Γ, starting from the crystal as relaxed in optB88-vdW", "program": "VASP 6.6.1", "run_in": "optB88-vdW", "as_run": ["VASP calculated the vibrations at Γ from displacements in optB88-vdW, for the relaxed crystal, in its magnetic order."], "in_general": "The harmonic frequencies at the zone centre of the primitive cell are calculated in the ground state's own method and magnetic order, for a metal or an insulator. They leave out the longitudinal shift, anharmonicity and the rest of the zone, so they can't show that a crystal is stable. Against 15 or more crystals' measurements, r²SCAN's and HSE06's highest frequency was typically 2 or 3% off, more if soft. Our DFT code gives the force constants, or VASP the forces on displaced atoms, from which our own scripts take them. The scripts impose the crystal's symmetry and the acoustic sum rule, and find the modes."}, "notes": ["VASP calculated the vibrations at Γ from displacements in optB88-vdW, for the relaxed crystal, in its magnetic order."], "values": {"lowest_optical_vibration_at_Γ_in_cm⁻¹": 158, "highest_vibration_at_Γ_without_the_longitudinal_shift_in_cm⁻¹": 628}, "structure": {"cell": {"a": 5.123, "c": 14.23}, "sites": [["Mn", "6c", 0, 0, 0.1427], ["Ti", "6c", 0, 0, 0.3533], ["O", "18f", 0.0155, 0.3712, 0.9215]], "relaxed_in": "optB88-vdW", "starting_structure": "a measured one from the Crystallography Open Database"}, "notes_on_the_results": {"notes": ["Optical vibrations at Γ in cm⁻¹, each with the element that has the largest share of its kinetic energy: 158 (89% Mn), 182 (×2, 90% Mn), 203 (×2, 57% Mn), 210 (52% Mn), 230 (88% Ti), 253 (×2, 93% O), 274 (×2, 72% O), 315 (×2, 52% Ti), 350 (71% O), 353 (99% O), 389 (×2, 92% O), 442 (×2, 71% O), 449 (57% O), 455 (99% O), 490 (×2, 86% O), 570 (×2, 86% O), 609 (99% O), 628 (94% O). In a polar crystal these are the transverse frequencies.", "Each element's frequency in cm⁻¹, if one of its atoms moved in every primitive cell, all in step, with the other atoms held, as a root mean square over sites and directions: Mn 188, Ti 323 and O 418. The root mean square of all the frequencies at Γ, with the three acoustic ones as zero, is 365 cm⁻¹."]}, "run_times": {"this_calculation": ["VASP, optB88-vdW forces in one displaced cell for Γ phonons, 10 runs (10 atoms, 6×6×6 k-mesh, spin-polarised): 4.5 to 10 min each on 16 vCPUs, summing to 62 min."]}}